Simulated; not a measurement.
{"formula": "Ba4SbSe2", "space_group": "I4_1/amd", "property": "magnetic ground state among collinear orders", "method": {"name": "r²SCAN+rVV10", "program": "dft", "known_error": "On metals with no moment on V to Ni or in an f shell in our tests, it told rightly whether a magnet has a net moment or is an antiferromagnet in 4 of 7, gave moments to 7 of 18 that have no magnetic order, and made weak magnets' moments several times too large. Its competing phases and elements may have used any of our builds. Put on one zero, their energies agreed within 0.13 meV per atom in nine of ten, but about one magnetic run in fifty ended in another state."}, "notes": ["The moments are spins alone, and a site's is that within a sphere whose radius is about 0.4 of its atom's shortest bond.", "The values with spin–orbit coupling rest on a further run, with no atom moved and the spins started along c. All the others leave it out.", "The polarisation is averaged over about 0.1 eV."], "caution": "Some of these results are doubtful; see the notes after them.", "values": {"magnetic_order": "ferromagnetic", "kind_of_order_is_decided_in_this_method": true, "net_moment_μB_per_formula_unit": 0.94, "magnetisation_T": 0.038, "site_moments_μB": {"Ba": 0.05}, "spin_polarisation_at_fermi_level_percent": 62, "with_spin_orbit": {"net_spin_moment_μB_per_formula_unit": 0.94}, "without_it_on_the_same_k_points": {"net_spin_moment_μB_per_formula_unit": 0.94}, "list_of_orders": [{"order": "parallel spins", "energy_meV_per_magnetic_atom": 0}, {"order": "no moments", "energy_meV_per_magnetic_atom": 9.2}]}, "structure": {"origin_choice": 2, "cell": {"a": 10.559, "c": 10.281}, "sites": [["Ba", "16h", 0, 0.0679, 0.1954], ["Sb", "4a", 0, 0.75, 0.125], ["Se", "8d", 0, 0, 0.5]], "relaxed_in": "r²SCAN+rVV10", "starting_structure": "a calculated one from the Alexandria database"}, "ground_state": {"method": "r²SCAN+rVV10", "program": "dft", "energy_above_hull_meV_per_atom": 101}, "notes_on_the_results": {"notes": ["By their coarse meshes of k-points, the list's energies can be several meV off.", "DFT often gives a metal weak moments that the real one lacks, so this one's may not be real.", "This is the lowest state found from seven collinear starts. The list's distances and energies, per Ba or Sb atom, are from rougher runs with fewer k-points, on the structure relaxed from parallel spins. With the two compared states relaxed and with the full k-points, the best other state lies 9.0 meV per Ba or Sb atom higher. Most of the moment lies outside the spheres of the atoms that count as magnetic, so these energies aren't couplings between those atoms' spins.", "It isn't a half-metal: the minority spin has a gap of 1.65 eV, but the Fermi level lies 0.19 eV above it."]}}